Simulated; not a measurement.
{"formula": "HfZr3Cu4", "space_group": "Cm", "property": "relaxed structure and formation energy", "method": {"name": "r²SCAN", "program": "dft", "known_error": "On alloys and other crystals with few anions or none in our tests, it missed measured formation enthalpies by 0.05 eV per atom and volumes by 1.5% on average. Its competing phases and elements may have used any of our builds. Put on one zero, their energies agreed within 0.13 meV per atom in nine of ten, but about one magnetic run in fifty ended in another state."}, "notes": ["A learned potential took the relaxation's first steps, and DFT finished it. No distortion of lower symmetry was looked for, except any that an order of spins or orbitals brings, so the crystal may be unstable against one.", "The values with spin–orbit coupling rest on a further run, with no atom moved. All the others leave it out.", "The hull is built from a list of measured and predicted phases of these elements, in the same method. Most of those were relaxed by a learned potential and then loosely by DFT, which in a few left the potential's cell as it was.", "In our tests the cohesive energies of 22 transition metals missed by 0.4 eV per atom on average, and a compound carries its elements' errors in proportion.", "The states at the Fermi level are averaged over about 0.1 eV.", "A label such as Zr1 counts that element's sites, in the structure's order.", "The formation energy is relative to hcp Hf, ω-Zr (lower in r²SCAN than its usual form) and fcc Cu.", "Our list of phases has no other structure of this formula, so none was compared."], "structure": {"cell": {"a": 6.582, "b": 8.206, "c": 5.236, "beta": 103.09}, "sites": [["Hf", "2a", 0, 0, 0], ["Zr", "2a", 0.4975, 0, 0.028], ["Zr", "4b", 0.1366, 0.2776, 0.6107], ["Cu", "2a", 0.3059, 0, 0.4691], ["Cu", "2a", 0.8938, 0, 0.4584], ["Cu", "4b", 0.2868, 0.2505, 0.166]], "relaxed_in": "r²SCAN", "before_relaxation": {"source": "a calculated one, made by putting other elements into a structure from the Materials Project or the Crystallography Open Database and relaxing it with the learned potential PET-OMat", "space_group": "Cm", "cell": {"a": 6.467, "b": 8.259, "c": 5.435, "beta": 106.91}, "sites": [["Hf", "2a", 0, 0, 0], ["Zr", "2a", 0.4996, 0, 0.0132], ["Zr", "4b", 0.1516, 0.2769, 0.6176], ["Cu", "2a", 0.32, 0, 0.4602], ["Cu", "2a", 0.9065, 0, 0.4619], ["Cu", "4b", 0.2909, 0.2508, 0.1703]]}}, "values": {"formation_energy_eV_per_atom": -0.139, "energy_above_hull_meV_per_atom": 30, "cohesive_energy_eV_per_atom": 5.02, "band_gap_eV": 0.0, "states_at_fermi_level_per_eV_per_atom": 0.86, "unenhanced_sommerfeld_coefficient_mJ_per_K2_per_mol_of_atoms": 2.03, "density_g_per_cm3": 8.52, "volume_Å3_per_atom": 17.21, "magnetic_order": "none", "formation_energy_with_spin_orbit_eV_per_atom": -0.14, "band_gap_with_spin_orbit_eV": 0.0, "states_at_fermi_level_with_spin_orbit_per_eV_per_atom": 0.86, "dimensions_of_bonding": 3, "is_polar": true, "nearest_neighbours_Å": {"Cu–Cu": 2.56, "Hf–Cu": 2.65, "Zr–Cu": 2.67}, "neighbours": {"Hf": "7 Cu at 2.65 to 2.80 Å and 6 Zr at 3.24 to 3.34 Å", "Zr1": "7 Cu at 2.67 to 3.04 Å, 6 Zr (2 at 3.14, 2 at 3.49 and 2 at 3.64 Å) and 2 Hf at 3.24 and 3.34 Å", "Zr2": "7 Cu at 2.71 to 2.89 Å, 6 Zr at 3.14 to 3.65 Å and 2 Hf at 3.31 and 3.32 Å", "Cu1": "3 Cu (2 at 2.58 and 1 at 2.70 Å), 6 Zr at 2.71 to 2.91 Å and 1 Hf at 2.80 Å", "Cu2": "3 Cu (2 at 2.56 and 1 at 2.70 Å), 2 Hf at 2.65 and 2.76 Å and 5 Zr (2 at 2.73, 2 at 2.79 and 1 at 3.04 Å)", "Cu3": "2 Cu at 2.56 and 2.58 Å, 5 Zr at 2.67 to 2.89 Å and 2 Hf at 2.73 and 2.79 Å"}, "lowest_mixture_of_other_formulas": [{"formula": "Zr7Cu10", "space_group": "Cmce", "share_of_atoms": 0.654, "formation_energy_eV_per_atom": -0.183, "structure_is_from": "the Materials Project"}, {"formula": "HfZrCu", "space_group": "I4mm", "share_of_atoms": 0.317, "formation_energy_eV_per_atom": -0.143, "structure_is_from": "OQMD"}, {"formula": "Hf2Cu", "space_group": "I4/mmm", "share_of_atoms": 0.029, "formation_energy_eV_per_atom": -0.153, "structure_is_from": "the Materials Project"}], "energy_above_that_mixture_meV_per_atom": 30}, "notes_on_the_results": {"notes": ["No lower state came from starting with parallel or opposed spins. The first, coarse run had moments, which died in the relaxation."]}, "run_times": {"relaxation_and_ground_state": ["The learned potential PET-MAD, first guess at the structure, which DFT may not use (8 atoms): 27 s on 4 vCPUs (AMD EPYC).", "r²SCAN single point, 15 runs: from 28 s (8 atoms, 84 k-points, spin-polarised) to 3.0 min (16 atoms, 144 k-points, spin-polarised, light settings) on 4 vCPUs, summing to 20 min.", "r²SCAN single point (16 atoms, 144 k-points, spin-polarised, light settings): 5 s on one H100 GPU.", "r²SCAN relaxation (8 atoms, 288 k-points, spin-polarised, 10 steps): 96 s on 16 vCPUs (AMD EPYC).", "r²SCAN relaxation (8 atoms, 288 k-points, spin-polarised, 10 steps): 6.2 min on 4 vCPUs (Intel Xeon Platinum 8375C).", "r²SCAN single point with band energies (8 atoms, 336 k-points, bands at 462 k-points): 1.9 min on 4 vCPUs (Intel Xeon 6975P-C).", "r²SCAN single point with density of states (8 atoms, 144 k-points, 1,152-point k-mesh for the density of states): 39 s on 4 vCPUs (AMD EPYC 9R45).", "r²SCAN+SOC single point with density of states (8 atoms, 144 k-points, 1,152-point k-mesh for the density of states): 38 s on 16 vCPUs (AMD EPYC).", "Together these used 2.6 vCPU-hours and 5 s of an H100."]}}